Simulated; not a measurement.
{"formula": "K3CuGe4", "space_group": "Pmmn", "property": "orbital make-up of the electronic states", "method": {"name": "r²SCAN, with Löwdin's projections of the states", "program": "our DFT code", "known_error": "In our tests on 61 crystals, our DFT code and VASP agreed within 0.05 eV on a centre and 1 point on a share nine times in ten, but another choice of orbitals often changes a share by 10 to 60% of itself, and typically moves a centre by 0.1 eV, or by 0.3 for an early metal's d and 0.7 for a metal's p."}, "notes": ["Our DFT code projects the states on free atoms' orbitals, made orthogonal by Löwdin's method, and our own script averages over energy, so counts and shares are approximate.", "A shell's centre is the mean energy of the middle 80% of its filled states, over all its element's atoms, and its marks are the means around their 10% and 90% points. Its count includes its share of the bonds, so a formally empty shell has one too.", "Energies are from the valence-band top, and states are counted down to −12 eV, or −17 for K 3p, Ge 4s and Ge 4p. A shell may have gaps between its marks, so its centre is a mean and needn't be a level. Weight in a distant band can pull a mark far out, and the centre too.", "The shares of the highest filled and the lowest empty state are means over any states that are degenerate with them. Those within 0.3 eV can differ, since a flatter band nearby can outweigh that state.", "The rest of the states lies in shells that aren't named, such as most elements' outer s, or in no orbital, as between the atoms. Most metals' empty p shells aren't projected on, so their neighbours' counts and shares take in part of that weight.", "The remaining notes are on the crystal's structure and ground state.", "In an intermetallic compound, boride, carbide or silicide of a transition metal, the gap in r²SCAN can be too wide as well as too narrow."], "values": {"filled_shells": {"K 3p": {"electrons_per_atom": 6.0, "centre_eV": -14.7, "lower_mark_eV": -14.9, "upper_mark_eV": -14.6}, "Cu 3d": {"electrons_per_atom": 9.8, "centre_eV": -2.38, "lower_mark_eV": -2.9, "upper_mark_eV": -1.3}, "Ge 4s": {"electrons_per_atom": 1.6, "centre_eV": -7.13, "lower_mark_eV": -11.2, "upper_mark_eV": -2.5}, "Ge 4p": {"electrons_per_atom": 3.0, "centre_eV": -1.88, "lower_mark_eV": -7.1, "upper_mark_eV": -0.4}}, "shares_within_0.3_eV_of_the_valence_band_top_percent": {"Ge 4p": 77, "Cu 3d": 14, "Ge 4s": 5, "the rest": 4}, "shares_within_0.3_eV_of_the_conduction_band_bottom_percent": {"Ge 4p": 68, "Ge 4s": 3, "Cu 3d": 1, "the rest": 28}, "shares_of_the_highest_filled_state_percent": {"Ge 4p": 90, "Cu 3d": 4, "Ge 4s": 1, "the rest": 4}, "shares_of_the_lowest_empty_state_percent": {"Ge 4p": 66, "Ge 4s": 3, "Cu 3d": 2, "the rest": 29}}, "structure": {"origin_choice": 2, "cell": {"a": 6.665, "b": 11.987, "c": 5.841}, "sites": [["K", "2a", 0.25, 0.25, 0.0628], ["K", "4e", 0.25, 0.0131, 0.6627], ["Cu", "2b", 0.25, 0.75, 0.8094], ["Ge", "4e", 0.25, 0.6388, 0.1619], ["Ge", "4f", 0.5503, 0.25, 0.5452]], "relaxed_in": "r²SCAN", "starting_structure": "a calculated one from the Alexandria database"}, "ground_state": {"method": "r²SCAN", "program": "our DFT code", "energy_above_hull_meV_per_atom": 0, "magnetic_order": "none"}, "notes_on_the_results": {"notes": ["The highest energy at which K 3p holds most of the states is −14.52 eV, and the next band begins 3.15 eV above that."]}, "run_times": {"this_property": ["Our DFT code, r²SCAN single point with density of states (16 atoms, 60 k-points, 450-point k-mesh for the density of states): 66 s on 16 vCPUs (Intel Xeon)."]}}